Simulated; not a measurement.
{"formula": "HgTaI6", "space_group": "C2/m", "property": "magnetic ground state among collinear orders", "method": {"name": "r²SCAN+rVV10", "program": "dft", "known_error": "On insulators without a U in our tests, it told rightly whether a magnet has a net moment or is an antiferromagnet in 124 of 135, missed measured ordered moments by 0.4 μB on average, and gave an order to 9 of 22 that really have none. Its competing phases and elements may have used any of our builds. Put on one zero, their energies agreed within 0.13 meV per atom in nine of ten, but about one magnetic run in fifty ended in another state."}, "notes": ["The moments are spins alone, and a site's is that within a sphere whose radius is about 0.4 of its atom's shortest bond. That holds only a third to three quarters of a 4d or 5d ion's spin.", "The values with spin–orbit coupling rest on a further run, with no atom moved and the spins started along c. All the others leave it out.", "Without a U, the gap in r²SCAN+rVV10 of a compound with moments on an open d shell can be several times too narrow.", "The magnetic orders were compared without spin–orbit coupling, which is strong on Ta, and can change which is lowest."], "caution": "Some of these results are doubtful; see the notes after them.", "structure": {"cell": {"a": 7.431, "b": 12.093, "c": 7.353, "beta": 111.04}, "sites": [["Hg", "2a", 0, 0, 0], ["Ta", "2d", 0, 0.5, 0.5], ["I", "4i", 0.2731, 0, 0.7205], ["I", "8j", 0.231, 0.3369, 0.738]], "relaxed_in": "r²SCAN+rVV10", "starting_structure": "a calculated one from the Alexandria database"}, "values": {"magnetic_order": "antiferromagnetic", "kind_of_order_is_decided_in_this_method": true, "net_moment_μB_per_formula_unit": 0.0, "site_moments_μB": {"Ta": [0.37, -0.37]}, "with_spin_orbit": {"sizes_of_spin_moments_μB": {"Ta": 0.38}}, "without_it_on_the_same_k_points": {"sizes_of_spin_moments_μB": {"Ta": 0.39}}, "list_of_orders": [{"order": "the ground state's order (spins opposed in all of the Ta–Ta pairs at 7.09 Å and all at 7.34 Å)", "energy_meV_per_magnetic_atom": -86}, {"order": "spins opposed in half of the Ta–Ta pairs at 7.09 Å and none at 7.34 Å", "energy_meV_per_magnetic_atom": -70}, {"order": "spins opposed in none of the Ta–Ta pairs at 7.09 Å and all at 7.34 Å", "energy_meV_per_magnetic_atom": -69}, {"order": "spins opposed in half of the Ta–Ta pairs at 7.09 Å and all at 7.34 Å (0.3 μB on Ta)", "energy_meV_per_magnetic_atom": -39}, {"order": "no moments", "energy_meV_per_magnetic_atom": 0}]}, "ground_state": {"method": "r²SCAN+rVV10", "program": "dft", "energy_above_hull_meV_per_atom": 55}, "notes_on_the_results": {"notes": ["By their coarse meshes of k-points, the list's energies can be several meV off.", "Spins are opposed in all of the Ta–Ta pairs at 7.10 Å and in all at 7.35 Å.", "This is the lowest state found from 13 collinear starts. The list's distances and energies, per Ta, are from rougher runs with fewer k-points, on the structure relaxed from parallel spins. With the two compared states relaxed and with the full k-points, this state lies 36 meV per Ta below parallel spins. The list leaves out further states, from −38 up. In the list, the states at −39 and 0 are metals.", "The ground state's band edges weren't searched for again with spin–orbit coupling, so its gap with that may be too wide."]}}